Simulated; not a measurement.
{"formula": "YbNi2P2", "space_group": "I4/mmm", "property": "electric field gradients and quadrupole couplings", "method": {"name": "r²SCAN", "program": "our DFT code", "known_error": "In our tests on 74 crystals, 83 quadrupole couplings of various elements lay typically 10% from the measured ones, and within 25% four times in five, though small ones can be far off."}, "notes": ["The gradients are for atoms at rest. Vzz is the tensor's principal value of largest size. A coupling is the size of eQVzz/h, for the isotope's tabulated quadrupole moment Q (Stone, IAEA, INDC(NDS)-0833, 2021).", "Spin–orbit coupling is left out, which can move the gradients at and beside Yb. In our tests it moved some heavy elements' by next to nothing, and Bi's in Bi₂Se₃ by over half.", "The gradient at Ni is less sure than the known error says. In our repeats of gradients over 0.3 × 10²¹ V/m² that passed our other checks, our DFT code's and VASP's sizes differed by over a quarter at 17 of 48 sites of Ni and 12 of 44 of Ir, against 4% of all others.", "The remaining notes are on the crystal's structure and ground state.", "r²SCAN binds trivalent Yb too weakly, by about 0.6 eV for each Yb atom beyond its usual error, and divalent YbCl₂ by 0.4, in our tests against measurement. It also puts Yb's filled 4f levels too high, which narrows the gap of a compound of divalent Yb or closes it."], "caution": "Some of these results are doubtful; see the notes after them.", "structure": {"cell": {"a": 3.835, "c": 9.323}, "sites": [["Yb", "2a", 0, 0, 0], ["Ni", "4d", 0, 0.5, 0.25], ["P", "4e", 0, 0, 0.3775]], "relaxed_in": "r²SCAN", "starting_structure": "a calculated one from the Materials Project"}, "values": {"sites": {"Yb": {"Vzz_1e21_V_per_m2": null}, "Ni": {"Vzz_1e21_V_per_m2": 1.19, "asymmetry": 0.0, "Vzz_axis": "along c", "isotope": "61Ni", "quadrupole_coupling_size_MHz": 4.67, "highest_NQR_line_MHz": 2.33}, "P": {"Vzz_1e21_V_per_m2": 5.97, "asymmetry": 0.0}}}, "ground_state": {"method": "r²SCAN", "program": "our DFT code", "energy_above_hull_meV_per_atom": 0, "magnetic_order": "none"}, "notes_on_the_results": {"notes": ["In 10²¹ V/m², Vzz comes out as −3.84 (asymmetry 0.00) at Yb. That isn't given as a value, since the f shell may be partly filled, and this calculation can't be relied on for which of its orbitals are filled.", "By Löwdin's projections, Ni's d orbitals hold 8.92 electrons, and dxy + dx²−y² − (dxz + dyz)/2 − dz² is +0.05, with z along the axis of Vzz. These counts move charge from anions to cations, so they compare only between sites with like neighbours, and to about 0.03 electron. A positive imbalance makes Vzz more positive, but uneven p orbitals, which aren't counted, often outweigh it.", "At P, a coarser mesh of k-points may change the gradient by up to a quarter, or by 0.04 × 10²¹ V/m² where it is small.", "The remaining notes are on the crystal's structure and ground state.", "One compound that might be among its lowest competing phases, Yb₂Ni₇P₄ (structure by analogy, space group Pmn2_1, with 26 atoms in its primitive cell), went uncalculated, so the energy above the hull may be too low.", "Spin–orbit coupling takes the ground state's density of states at the Fermi level from 0.54 to 0.80 per eV per atom. So large a change may come from a sharp peak, and is then unreliable."]}, "run_times": {"this_property": ["Our DFT code, r²SCAN single point with electric field gradients, 2 runs (5 atoms): 20 s (3,087 k-points) and 30 s (5,400 k-points) on 4 vCPUs (AMD EPYC).", "Our DFT code, r²SCAN single point (5 atoms, 1,600 k-points): 16 s on 4 vCPUs (AMD EPYC).", "Together these used 4.4 vCPU-minutes."]}}